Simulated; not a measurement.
{"formula": "Mn2AlB2", "space_group": "Cmmm", "property": "magnetic ground state among collinear orders", "method": {"name": "r²SCAN", "program": "dft", "known_error": "On metals of V to Ni other than oxides and halides in our tests, it told rightly whether a magnet has a net moment or is an antiferromagnet in 82 of 96, made strong magnets' net moments 14% too large on average, and gave moments to 13 of 22 that have no magnetic order."}, "notes": ["The moments are spins alone, and a site's is that within a sphere whose radius is about 0.4 of its atom's shortest bond.", "r²SCAN can give a metal moments that are too large, or that the real one lacks, and can choose the wrong order."], "caution": "Some of these results are doubtful; see the notes after them.", "structure": {"cell": {"a": 2.965, "b": 11.079, "c": 2.921}, "sites": [["Mn", "4i", 0, 0.1442, 0], ["Al", "2c", 0.5, 0, 0.5], ["B", "4j", 0, 0.2924, 0.5]], "relaxed_in": "r²SCAN", "starting_structure": "a measured one from the Crystallography Open Database"}, "values": {"magnetic_order": "antiferromagnetic", "kind_of_order_is_decided_in_this_method": true, "net_moment_μB_per_formula_unit": 0.0, "site_moments_μB": {"Mn": [2.39, -2.39]}, "list_of_orders": [{"order": "the ground state's order (spins opposed in none of the Mn–Mn pairs at 2.77 Å, all at 2.92 Å, none at 2.96 Å and none at 3.20 Å)", "energy_meV_per_magnetic_atom": -157}, {"order": "spins opposed in none of the Mn–Mn pairs at 2.77 Å, all at 2.92 Å, none at 2.96 Å and all at 3.20 Å", "energy_meV_per_magnetic_atom": -136}, {"order": "spins opposed in half of the Mn–Mn pairs at 2.77 Å, none at 2.92 Å, all at 2.96 Å and none at 3.20 Å", "energy_meV_per_magnetic_atom": -37}, {"order": "parallel spins", "energy_meV_per_magnetic_atom": 0}, {"order": "spins opposed in all of the Mn–Mn pairs at 2.77 Å, none at 2.92 Å, none at 2.96 Å and all at 3.20 Å", "energy_meV_per_magnetic_atom": 3.3}]}, "measured": ["The measured magnetic order is antiferromagnetic, down to 5 K, by magnetisation and NMR, on single crystals (Lamichhane et al., arXiv:1903.00630, 2019).", "The measured ordered moment of its Mn atoms is 0.71 μB, at 1.6 K, by neutron diffraction (Potashnikov et al., Journal of Magnetism and Magnetic Materials, 2019).", "A real order can be non-collinear, or repeat over a longer distance than any of the few arrangements that are calculated.", "An ordered moment that is measured by neutrons includes the orbital part, and in an antiferromagnet is lowered by zero-point fluctuations of the spins, while a calculated one is the spin within a sphere."], "ground_state": {"method": "r²SCAN", "program": "dft", "energy_above_hull_meV_per_atom": 0}, "notes_on_the_results": {"notes": ["By their coarse meshes of k-points, the list's energies can be several meV off.", "Spins are parallel out to 2.77 Å, and opposed in all of the Mn–Mn pairs at 2.92 Å and in none at 2.96 Å. The spins form alternating (001) layers, 2.9 Å apart.", "This is the lowest state found from 26 collinear starts. The list's distances and energies, per Mn, are from rougher runs with fewer k-points, on one structure close to the final one. With the two compared states relaxed and with the full k-points, this state lies 126 meV per Mn below parallel spins. The list leaves out further states, from +16.9 up."]}}